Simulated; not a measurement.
{"formula": "ZrSnF6", "space_group": "Cmme", "property": "band gap", "method": {"name": "HSE06, without phonons or spin–orbit coupling, but for the values that name the coupling", "program": "dft"}, "notes": ["The change that spin–orbit coupling makes to the gap is from HSE06 made self-consistent with it.", "Coordinates of k are in the reciprocal axes of the conventional cell."], "caution": "The crystal's structure or ground state is in some doubt; see the notes after the results.", "values": {"band_gap_eV": 5.34, "gap_type": "direct", "valence_top_at": "zone-boundary point k = (0, 1, 0.5)", "conduction_bottom_at": "zone-boundary point k = (0, 1, 0.5)", "least_direct_gap_eV": 5.34, "band_gap_with_spin_orbit_eV": 5.29, "least_direct_gap_with_spin_orbit_eV": 5.29}, "structure": {"cell": {"a": 7.385, "b": 11.405, "c": 5.23}, "sites": [["Zr", "4a", 0.25, 0, 0], ["Sn", "4g", 0, 0.25, 0.4847], ["F", "8m", 0, 0.0626, 0.8222], ["F", "16o", 0.1813, 0.1319, 0.2494]], "relaxed_in": "r²SCAN+rVV10", "starting_structure": "a guess, made by putting other elements into another crystal's structure, and relaxing or resizing it with learned potentials"}, "ground_state": {"method": "r²SCAN+rVV10", "program": "dft", "energy_above_hull_meV_per_atom": 7, "band_gap_eV": 4.54, "band_gap_with_spin_orbit_eV": 4.49, "magnetic_order": "none"}, "notes_on_the_results": {"notes": ["The conduction bands are as low at a point near k = (0, 1, 0.26), to within 0.01 eV.", "The remaining notes are on the crystal's structure and ground state.", "The crystal lies 7 meV per atom above another structure of this formula, a measured one (COD 1567866) in space group P2/c."], "on_the_method": {"known_error": "In our tests on ten ionic halides to which it gave 4 to 6 eV, HSE06 was 1.1 to 2.6 eV narrower than the measured band gap."}}, "run_times": {"this_property": ["HSE06 single point with band energies, 2 runs (16 atoms, 36 k-points): 15 s (bands at 8 k-points) and 15 s (bands at 2 k-points) on 16 vCPUs (AMD EPYC).", "HSE06+SOC single point with band energies (16 atoms, 36 k-points, bands at 2 k-points): 73 s on 16 vCPUs (AMD EPYC).", "Together these used 27 vCPU-minutes."]}}